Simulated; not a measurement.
{"formula": "TlGeVBr6", "space_group": "P312", "property": "magnetic ordering temperature, exchange couplings and magnons", "method": {"name": "r²SCAN+U+rVV10 (U = 1 eV on V) fit to collinear orders' energies, with a classical Monte Carlo", "program": "The DFT code and UppASD 6.0.2", "known_error": "On oxides and fluorides with a U it was mostly too low, and came within a quarter of the measured ordering temperature for 7 of 9 in our first test but only 1 of 11 in a second, where it gave 0.1 to 2 times the measured one, and it was far too high for a ferromagnetic iodide."}, "notes": ["These values belong to the calculated collinear order, which may well not be the real one, and another order would have others.", "The couplings are from the energies of collinear orders, with the relaxed crystal held. 10 runs were made, in cells of up to 36 atoms. The k-meshes have 60 to 150 points.", "The Curie–Weiss temperature is much rougher than an ordering temperature, and can have the wrong sign where couplings compete.", "A coupling's neighbours are the number of such pairs that an atom of its first site has, on average.", "With the same couplings, quantum spins S would have mean-field and Curie–Weiss temperatures (S + 1)/S times as large as these classical ones.", "With a U the couplings and magnons may still be too strong. Classical spins order too low, which can hide that in the temperature.", "The values leave out spin–orbit coupling.", "The remaining notes are on the crystal's structure and ground state.", "In our tests on five chlorides and bromides, the gap in r²SCAN with a U was up to 1.5 eV too narrow.", "r²SCAN+U+rVV10 can choose the wrong magnetic order, or give one to a crystal that really has none."], "caution": "The crystal's structure or ground state is in some doubt; see the notes after the results.", "values": {"curie_temperature_K": 21, "mean_field_temperature_K": 31, "curie_weiss_temperature_K": 31, "model_keeps_the_order": true, "magnon_bandwidth_meV": 12, "spin_wave_stiffness_meV_Å2": 45, "exchange_stiffness_pJ_per_m": 0.13, "mean_spins_with_what_they_induce_μB": {"V": 2.0}, "chief_couplings": [{"pair": "V–V", "distance_Å": 6.92, "neighbours": 6, "J_meV": 1.29}, {"pair": "V–V", "distance_Å": 9.82, "neighbours": 12, "J_meV": 0.03}]}, "structure": {"cell": {"a": 6.924, "c": 6.97}, "sites": [["Tl", "1a", 0, 0, 0], ["Ge", "1d", "1/3", "2/3", 0.5], ["V", "1f", "2/3", "1/3", 0.5], ["Br", "6l", 0.3783, 0.0226, 0.7146]], "relaxed_in": "r²SCAN+U+rVV10 (U = 1 eV on V)", "starting_structure": "a calculated one from the Alexandria database"}, "ground_state": {"method": "r²SCAN+U+rVV10", "program": "dft", "energy_above_hull_meV_per_atom": 74, "magnetic_order": "ferromagnetic", "kind_of_order_is_decided_in_this_method": false}, "notes_on_the_results": {"notes": ["They are fitted to E = −Σ J e·e over pairs of unit vectors, so a positive J favours parallel spins. There are 3 couplings, out to 9.8 Å, which take in those of longer bonds. Of the couplings, 1 is too small to tell from none, and taken as none. The fit misses the energies by 0.02 meV per spin, where those energies span 5.4 meV per spin.", "All of one atom's couplings add up to: V +8.13 meV.", "In the model this order is stable against every small turn, so no spiral, canting or other order lies lower.", "The magnons are from linear spin-wave theory without anisotropy. Their stiffness is the geometric mean of three principal values that run from 9.9 to 97 meV Å².", "The remaining notes are on the crystal's structure and ground state.", "The magnetic order is undecided, since the lowest states are too close to rank with confidence.", "The gap depends on the order: in r²SCAN+U+rVV10 and on the same k-points, another state, with opposed spins and no net moment, has a gap that is 0.12 eV wider."]}, "run_times": {"this_property": ["r²SCAN+U+rVV10 single point, 10 runs (spin-polarised): from 14 s (18 atoms, 150 k-points) to 7.6 min (36 atoms, 60 k-points) on 16 vCPUs (Intel Xeon), summing to 20 min.", "UppASD, classical Heisenberg Monte Carlo temperature scan with the model's ground state and spin waves (1 spin and 9 couplings per cell, supercells of some thousands of spins): 22 s on 16 vCPUs (AMD EPYC).", "Together these used 5.4 vCPU-hours."]}}